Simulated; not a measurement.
{"formula": "PdPt14Zn", "space_group": "Amm2", "property": "electric field gradients and quadrupole couplings", "method": {"name": "r²SCAN", "program": "our DFT code", "known_error": "These runs use's own PAW data, which differ from the ground state's."}, "notes": ["The gradients are for atoms at rest. Vzz is the tensor's principal value of largest size. A coupling is the size of eQVzz/h, for the isotope's tabulated quadrupole moment Q (Stone, IAEA, INDC(NDS)-0833, 2021). A site's number counts its element's sites in the structure's order.", "Spin–orbit coupling is left out, which can move the gradients at and beside Pt. In our tests it moved some heavy elements' by next to nothing, and Bi's in Bi₂Se₃ by over half."], "caution": "Some of these results are doubtful; see the notes after them.", "values": {"sites": {"Pd": {"Vzz_1e21_V_per_m2": 1.27, "asymmetry": 0.64, "isotope": "105Pd", "quadrupole_coupling_size_MHz": 20.3, "highest_NQR_line_MHz": 5.7}, "Pt1": {"Vzz_1e21_V_per_m2": -4.84, "asymmetry": 0.1, "Vzz_axis": "along a"}, "Pt2": {"Vzz_1e21_V_per_m2": -3.22, "asymmetry": 0.36, "Vzz_axis": "along a"}, "Pt3": {"Vzz_1e21_V_per_m2": -2.21, "asymmetry": 0.49, "Vzz_axis": "at 29° to its shortest bond (to Zn)"}, "Pt4": {"Vzz_1e21_V_per_m2": -4.02, "asymmetry": 0.13, "Vzz_axis": "along a"}, "Pt5": {"Vzz_1e21_V_per_m2": 1.82, "asymmetry": 0.91, "Vzz_axis": "towards a neighbouring Zn"}, "Pt6": {"Vzz_1e21_V_per_m2": -1.98, "asymmetry": 0.59, "Vzz_axis": "along a"}, "Pt7": {"Vzz_1e21_V_per_m2": -2.99, "asymmetry": 0.31, "Vzz_axis": "at 79° to its shortest bond (to Pt)"}, "Zn": {"Vzz_1e21_V_per_m2": 1.01, "asymmetry": 0.38, "isotope": "67Zn", "quadrupole_coupling_size_MHz": 2.96, "highest_NQR_line_MHz": 0.865}}}, "structure": {"cell": {"a": 9.245, "b": 5.498, "c": 9.557}, "sites": [["Pd", "2a", 0, 0, 0], ["Pt", "2b", 0.5, 0, 0.1758], ["Pt", "2b", 0.5, 0, 0.6749], ["Pt", "4c", 0.2436, 0, 0.3399], ["Pt", "4c", 0.2489, 0, 0.8386], ["Pt", "4d", 0, 0.2484, 0.7503], ["Pt", "4e", 0.5, 0.2496, 0.4256], ["Pt", "8f", 0.2459, 0.249, 0.5884], ["Zn", "2a", 0, 0, 0.5023]], "relaxed_in": "r²SCAN", "starting_structure": "a calculated one from the Alexandria database"}, "ground_state": {"method": "r²SCAN", "program": "our DFT code", "energy_above_hull_meV_per_atom": 37, "magnetic_order": "none"}, "notes_on_the_results": {"notes": ["At Pt2, a coarser mesh of k-points changes the gradient by 7%.", "At Pt3, a coarser mesh of k-points changes the gradient by 10%.", "At Pt5, a coarser mesh of k-points changes the gradient by 13%.", "By Löwdin's projections in our DFT code, Pt1's d orbitals hold 8.99 electrons, and dxy + dx²−y² − (dxz + dyz)/2 − dz² is −0.15, with z along the axis of Vzz; Pt2's d orbitals hold 8.94 electrons, and dxy + dx²−y² − (dxz + dyz)/2 − dz² is −0.09, with z along the axis of Vzz; Pt4's d orbitals hold 8.95 electrons, and dxy + dx²−y² − (dxz + dyz)/2 − dz² is −0.11, with z along the axis of Vzz. These counts move charge from anions to cations, so they compare only between sites with like neighbours, and to about 0.03 electron. A positive imbalance makes Vzz more positive, but uneven p orbitals, which aren't counted, often outweigh it.", "The gradient at Pd, Pt1, Pt2, Pt3, Pt4, Pt5, Pt6 and Pt7 is what is left of large parts that cancel. In our repeats of gradients over 0.3 × 10²¹ V/m² that passed our other checks, our DFT code's and VASP's sizes differed by over a quarter at 3 of 36 sites of Pd.", "At Pd and Zn, a coarser mesh of k-points may change the gradient by up to a quarter, or by 0.04 × 10²¹ V/m² where it is small.", "We haven't compared a gradient at Pt1, Pt2, Pt3, Pt4, Pt5, Pt6 and Pt7 with measurement, so the known error doesn't cover it.", "Where the asymmetry is near 1, Vzz's sign and axis say little."]}, "run_times": {"this_property": ["Our DFT code, r²SCAN single point with electric field gradients (16 atoms, 768 k-points): 5.0 min on 4 vCPUs (Intel Xeon).", "Our DFT code, r²SCAN single point with electric field gradients on a coarser k-mesh as a check (16 atoms, 384 k-points): 92 s on 4 vCPUs (Intel Xeon).", "Our DFT code, r²SCAN single point (16 atoms, 1,008 k-points): 96 s on 16 vCPUs (AMD EPYC).", "Together these used 52 vCPU-minutes."]}}